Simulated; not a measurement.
{"formula": "YAg4Si2", "space_group": "Cmmm", "property": "relaxed structure and formation energy", "method": {"name": "r²SCAN", "program": "dft", "known_error": "On alloys and other crystals with few anions or none in our tests, it missed measured formation enthalpies by 0.05 eV per atom and volumes by 1.5% on average. Its competing phases and elements may have used any of our builds. Put on one zero, their energies agreed within 0.13 meV per atom in nine of ten, but about one magnetic run in fifty ended in another state."}, "notes": ["A learned potential took the relaxation's first steps, and DFT finished it. No distortion of lower symmetry was looked for, except any that an order of spins or orbitals brings, so the crystal may be unstable against one.", "The hull is built from a list of measured and predicted phases of these elements, in the same method. Most of those were relaxed by a learned potential and then loosely by DFT, which in a few left the potential's cell as it was.", "In our tests the cohesive energies of 22 transition metals missed by 0.4 eV per atom on average, and a compound carries its elements' errors in proportion.", "The states at the Fermi level are averaged over about 0.1 eV.", "A label such as Ag1 counts that element's sites, in the structure's order.", "The formation energy is relative to hcp Y (ferromagnetic in r²SCAN, unlike the real metal; the moments lower that metal by about 40 meV per Y atom), fcc Ag and diamond Si.", "Our list of phases has no other structure of this formula, so none was compared."], "structure": {"cell": {"a": 4.123, "b": 14.852, "c": 4.132}, "sites": [["Y", "2a", 0, 0, 0], ["Ag", "4i", 0, 0.3212, 0], ["Ag", "4j", 0, 0.1789, 0.5], ["Si", "4j", 0, 0.423, 0.5]], "relaxed_in": "r²SCAN", "before_relaxation": {"source": "a calculated one, made by putting other elements into a structure from the Materials Project or the Crystallography Open Database and relaxing it with the learned potential PET-OMat", "space_group": "Cmmm", "cell": {"a": 4.13, "b": 14.983, "c": 4.158}, "sites": [["Y", "2a", 0, 0, 0], ["Ag", "4i", 0, 0.3218, 0], ["Ag", "4j", 0, 0.178, 0.5], ["Si", "4j", 0, 0.4235, 0.5]]}}, "values": {"formation_energy_eV_per_atom": -0.274, "energy_above_hull_meV_per_atom": 25, "cohesive_energy_eV_per_atom": 3.84, "band_gap_eV": 0.0, "states_at_fermi_level_per_eV_per_atom": 0.29, "unenhanced_sommerfeld_coefficient_mJ_per_K2_per_mol_of_atoms": 0.68, "density_g_per_cm3": 7.57, "volume_Å3_per_atom": 18.08, "magnetic_order": "none", "dimensions_of_bonding": 3, "is_polar": false, "nearest_neighbours_Å": {"Si–Si": 2.29, "Ag–Si": 2.56, "Y–Si": 3.13}, "neighbours": {"Y": "8 Si at 3.13 Å and 8 Ag (4 at 3.36 and 4 at 3.37 Å)", "Ag1": "2 Si at 2.56 Å (108° apart), 8 Ag (4 at 2.92, 2 at 2.95 and 2 at 2.96 Å) and 2 Y at 3.36 Å", "Ag2": "2 Si at 2.56 Å (107° apart), 8 Ag (4 at 2.92, 2 at 2.95 and 2 at 2.96 Å) and 2 Y at 3.37 Å", "Si": "1 Si at 2.29 Å, 4 Ag at 2.56 Å and 4 Y at 3.13 Å"}, "lowest_mixture_of_other_formulas": [{"formula": "YAg2Si2", "space_group": "I4/mmm", "share_of_atoms": 0.714, "formation_energy_eV_per_atom": -0.419, "structure_is_by_analogy": true}, {"formula": "Ag", "share_of_atoms": 0.286}], "energy_above_that_mixture_meV_per_atom": 25}, "notes_on_the_results": {"notes": ["The relaxed crystal is itself among the listed phases, one from Alexandria.", "No lower state came from starting with parallel spins."]}, "run_times": {"relaxation_and_ground_state": ["r²SCAN single point, 5 runs (7 atoms): from 6 s (280 k-points, light settings) to 18 s (672 k-points) on 4 vCPUs (AMD EPYC), summing to 54 s.", "r²SCAN relaxation, 2 runs (7 atoms): 7 s (320 k-points, 6 steps) and 12 s (672 k-points, 5 steps) on 16 vCPUs (AMD EPYC).", "r²SCAN single point with band energies (7 atoms, 336 k-points, bands at 302 k-points): 10 s on 16 vCPUs (AMD EPYC).", "Together these used 11 vCPU-minutes."]}}